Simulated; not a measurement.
{"material": "amorphous SiO₂/largely crystalline HfO₂ with an oxide layer of 75% Eu and 25% Rb", "family": "dipole layers between amorphous silica and largely crystalline hafnia", "design": {"dopant": "Rb", "codopant": "Eu", "share": 75}, "added_cations_1e14_per_cm2": {"Eu": 5.44, "Rb": 1.81}, "method": "Learned potentials made this structure. NEP89 quenched the two films, and PET-MAD relaxed them, and then, with every mass set to 25 u, melted the middle of the stack at 5000 K, held it at 3200 K for 4.5 ps, cooled it to 1400 K in 9 ps and then to 100 K, and relaxed it. r²SCAN in VASP at 420 eV (PAW, Γ point, dipole correction) then relaxed it for up to 12 steps, towards 0.12 eV/Å. Atoms tagged 0 stayed where the potentials put them, and those tagged 2 moved as one body. A threshold shift is the vacuum step of a blank, which is the same stack with a layer of HfO₂, less this stack's. The learned potential is poor for open 4f shells, so it melted Y in place of Eu, and only the DFT relaxation tells the two apart. There Eu is trivalent, with its 4f electrons held in the core, so their levels are left out of the gap. Our DFT code has no PAW file of Eu, Gd or Yb with 4f in the core, so VASP calculated these cells. The undoped ones are our DFT code's.", "check_against_measurements": "This method missed its check: for six elements, differences between mean shifts were 0.32 V off, where 0.25 was allowed and predicting no change gives 0.44. That supports a large change's direction, and not its size. The other quantities are unchecked. No measured shift was compared for Eu. No measured shift was compared for Rb.", "limits": "There is no silicon channel, gate metal or fixed charge, and the layer was put at the interface by hand. The potentials have no explicit long-range electrostatics. PET-MAD's energies favour large dipoles more than r²SCAN's do, so it probably exaggerates differences between layers. The slab's free faces can set its gap. The melt's height is fixed by an assumed volume for each oxide, which the added thickness mostly repeats.", "note": "This is one small glass. Its step scatters from glass to glass by 0.6 to 1.2 V, depending on the layer, so only the mean of many is a prediction. A state's shares are of its weight inside VASP's PAW spheres, and another division would give other shares.", "zero_of_the_shifts": "The blank only adds HfO₂ to HfO₂, which should shift nothing, yet its vacuum step lies 0.26 ± 0.05 V from that of the stack with no layer, for an unknown cause. So the zero of these shifts is unsure by about that much, and those from the blank were mostly more negative than the measured ones.", "threshold_shift_of_all_cells_V": {"mean": -0.809, "standard_error": 0.083, "cells": 127, "mean_from_the_stack_with_no_layer": -0.547}, "r2SCAN": {"vacuum_step_hafnia_less_silica_eV": -1.983, "slab_gap_eV": 3.843, "highest_filled_state_shares": {"Si": 0.0, "O": 0.9, "Hf": 0.03, "Eu": 0.07, "Rb": 0.0}, "lowest_empty_state_shares": {"Si": 0.0, "O": 0.14, "Hf": 0.86, "Eu": 0.0, "Rb": 0.0}, "threshold_shift_V": 0.357, "largest_force_left_eV_per_angstrom": 0.121, "dopants": {"Eu": {"effective_coordination_number": 5.73, "oxygen_bond_angstrom": 2.328, "share_of_its_oxygens_on_Si": 0.39, "share_of_its_oxygens_on_Hf": 0.68}, "Rb": {"effective_coordination_number": 5.83, "oxygen_bond_angstrom": 3.05, "share_of_its_oxygens_on_Si": 0.82, "share_of_its_oxygens_on_Hf": 0.27}}, "Si_O_Si_bridges": 43, "oxygens_on_one_Si": 10, "O_O_bonds": 0}, "structure_from_the_learned_potentials": {"cell_angstrom": [10.5, 10.5, 29.0], "elements": "Si Si O O Si O O Si O Si Si Si O O O O Si Si O O O O Si O O O O O Si O Si O O O O O Si O Si O Si O O O O O O O O O Si O Si Si Si Si O Si O O O O O Si Si O O O O O O Si O O O O O O Hf O O O O O Hf O O Hf O Hf O O Hf O O O Hf Hf O Hf Hf O O Hf O O O O Hf Hf O Hf Hf Hf O O O O Hf O O O O O O O Hf O Hf Hf O O Hf O O O O Hf Hf Hf O Hf O O O O O O Eu O O Eu O O Eu O Rb Eu Rb O Eu Eu", "tags": "100111101110010111010010101001011010100111000111111010001110000100111010112212212112222221111121121222211212222121211112221111112122212121211122111111111111111111", "positions_angstrom": [[5.211, 4.545, 13.934], [10.06, 7.42, 6.123], [2.42, 7.739, 7.262], [3.559, 8.0, 9.549], [10.133, 9.975, 13.314], [0.622, 3.579, 9.202], [5.966, 5.641, 9.892], [6.4, 3.985, 6.67], [5.381, 9.975, 10.128], [1.468, 1.48, 12.057], [7.834, 2.335, 11.256], [7.18, 6.887, 5.817], [9.618, 8.591, 7.175], [2.575, 1.382, 13.2], [2.889, 2.609, 8.186], [0.665, 9.316, 9.414], [0.16, 3.666, 10.739], [7.173, 4.613, 9.458], [6.654, 5.325, 5.727], [10.479, 5.105, 11.486], [2.307, 5.9, 5.466], [6.117, 7.909, 5.086], [4.784, 5.13, 10.899], [0.992, 3.598, 6.66], [3.993, 4.13, 9.897], [8.722, 7.001, 5.257], [9.786, 7.313, 10.235], [6.251, 1.048, 8.234], [8.091, 9.01, 7.54], [5.135, 0.53, 12.548], [3.432, 8.661, 8.112], [1.82, 0.742, 10.598], [5.327, 9.548, 14.594], [0.709, 1.144, 8.107], [6.871, 3.279, 10.326], [4.889, 4.062, 7.239], [9.218, 6.133, 11.18], [2.571, 5.163, 7.94], [4.986, 8.916, 5.711], [1.596, 7.765, 11.372], [1.542, 0.124, 9.085], [9.993, 9.236, 11.868], [0.806, 8.001, 5.219], [0.138, 6.085, 6.884], [6.625, 2.439, 6.088], [7.673, 2.364, 12.837], [7.526, 0.862, 10.67], [8.55, 6.556, 12.571], [9.35, 2.75, 10.859], [8.486, 5.286, 10.021], [3.169, 7.717, 11.06], [2.778, 10.134, 8.105], [0.259, 8.467, 10.715], [1.266, 2.675, 7.995], [3.678, 4.028, 8.306], [6.469, 0.862, 6.609], [3.776, 6.291, 11.435], [5.285, 9.673, 11.73], [8.66, 9.818, 14.023], [7.447, 4.266, 7.869], [7.717, 10.283, 6.553], [4.834, 8.659, 7.318], [3.55, 8.438, 5.025], [6.72, 0.123, 9.499], [1.484, 5.181, 6.714], [7.299, 7.582, 7.303], [1.294, 3.047, 11.715], [7.775, 9.484, 9.028], [0.056, 1.004, 12.789], [5.354, 0.035, 5.684], [3.792, 8.905, 11.998], [2.321, 7.546, 5.647], [0.224, 6.198, 18.145], [7.937, 0.78, 20.285], [3.766, 4.322, 23.924], [6.211, 7.816, 23.972], [5.528, 9.714, 18.549], [6.531, 6.064, 22.16], [7.648, 0.816, 22.44], [2.68, 7.796, 20.323], [3.81, 6.061, 21.964], [0.356, 9.384, 18.164], [2.784, 6.139, 18.217], [9.065, 9.564, 21.963], [7.648, 4.315, 22.446], [9.019, 7.816, 23.921], [3.765, 0.817, 23.915], [2.399, 7.813, 22.441], [6.206, 0.812, 23.965], [1.505, 4.524, 18.192], [5.298, 4.526, 12.308], [7.937, 6.116, 18.337], [9.443, 9.594, 19.767], [5.269, 7.764, 20.179], [9.012, 0.818, 23.916], [0.947, 9.401, 14.086], [1.394, 7.759, 18.671], [10.313, 6.064, 23.549], [8.084, 9.509, 18.307], [2.4, 4.315, 22.446], [5.064, 9.562, 23.543], [6.53, 2.566, 22.157], [1.285, 9.565, 22.162], [6.758, 7.805, 18.647], [2.591, 4.4, 20.241], [6.21, 4.311, 23.975], [5.384, 6.28, 18.251], [9.058, 2.569, 21.963], [5.062, 6.062, 23.551], [2.396, 0.816, 22.444], [3.809, 2.572, 21.965], [9.305, 6.007, 19.758], [7.651, 7.814, 22.445], [3.874, 2.711, 19.855], [1.28, 6.063, 22.154], [3.009, 0.744, 20.16], [8.109, 2.491, 18.15], [8.0, 7.81, 20.305], [9.206, 2.524, 19.863], [9.017, 4.322, 23.921], [3.812, 9.562, 21.959], [1.279, 2.564, 22.154], [10.49, 0.976, 19.575], [4.876, 4.256, 16.956], [1.503, 4.0, 16.309], [5.119, 4.35, 20.063], [4.054, 9.371, 19.914], [2.993, 9.21, 18.212], [10.312, 9.563, 23.55], [4.073, 6.047, 19.849], [0.961, 7.812, 23.971], [0.955, 0.816, 23.973], [5.061, 2.564, 23.55], [6.23, 7.895, 16.557], [0.96, 4.312, 23.972], [8.002, 4.302, 20.323], [3.768, 7.815, 23.914], [4.826, 6.266, 16.217], [10.31, 2.565, 23.548], [4.806, 9.507, 16.486], [5.489, 2.013, 18.94], [6.95, 0.792, 18.266], [6.535, 9.563, 22.152], [9.058, 6.066, 21.963], [3.784, 4.999, 14.643], [5.404, 3.019, 14.489], [10.491, 7.785, 20.126], [2.64, 2.661, 18.224], [3.083, 10.017, 13.999], [3.646, 7.851, 15.869], [10.418, 4.075, 19.423], [1.794, 0.561, 18.111], [6.299, 0.649, 16.414], [6.13, 5.806, 14.589], [6.555, 4.224, 18.449], [3.286, 0.524, 16.111], [9.874, 3.452, 14.166], [6.491, 1.047, 14.134], [1.424, 6.489, 14.25], [6.401, 8.612, 12.141], [3.512, 3.0, 15.895], [7.287, 7.892, 13.833]]}, "structure_after_r2SCAN": {"cell_angstrom": [10.5, 10.5, 29.0], "elements": "Si Si O O Si O O Si O Si Si Si O O O O Si Si O O O O Si O O O O O Si O Si O O O O O Si O Si O Si O O O O O O O O O Si O Si Si Si Si O Si O O O O O Si Si O O O O O O Si O O O O O O Hf O O O O O Hf O O Hf O Hf O O Hf O O O Hf Hf O Hf Hf O O Hf O O O O Hf Hf O Hf Hf Hf O O O O Hf O O O O O O O Hf O Hf Hf O O Hf O O O O Hf Hf Hf O Hf O O O O O O Eu O O Eu O O Eu O Rb Eu Rb O Eu Eu", "tags": "100111101110010111010010101001011010100111000111111010001110000100111010112212212112222221111121121222211212222121211112221111112122212121211122111111111111111111", "positions_angstrom": [[5.461, 4.367, 13.842], [10.06, 7.42, 6.123], [2.42, 7.739, 7.262], [3.608, 7.931, 9.51], [10.275, 9.915, 13.311], [0.706, 3.602, 9.21], [5.998, 5.611, 9.858], [6.4, 3.985, 6.67], [5.415, 9.929, 10.104], [1.603, 1.44, 12.086], [7.957, 2.312, 11.2], [7.18, 6.887, 5.817], [9.618, 8.591, 7.175], [2.703, 1.335, 13.249], [2.889, 2.609, 8.186], [0.678, 9.331, 9.422], [0.263, 3.606, 10.746], [7.225, 4.597, 9.452], [6.654, 5.325, 5.727], [10.577, 5.046, 11.471], [2.307, 5.9, 5.466], [6.117, 7.909, 5.086], [4.836, 5.062, 10.86], [0.992, 3.598, 6.66], [4.034, 4.064, 9.883], [8.722, 7.001, 5.257], [9.868, 7.259, 10.215], [6.251, 1.048, 8.234], [8.091, 9.01, 7.54], [5.176, 0.349, 12.568], [3.432, 8.661, 8.112], [1.913, 0.715, 10.61], [5.615, 9.252, 14.471], [0.709, 1.144, 8.107], [6.966, 3.242, 10.293], [4.889, 4.062, 7.239], [9.32, 6.075, 11.167], [2.571, 5.163, 7.94], [4.986, 8.916, 5.711], [1.668, 7.763, 11.346], [1.558, 0.135, 9.09], [10.058, 9.191, 11.872], [0.806, 8.001, 5.219], [0.138, 6.085, 6.884], [6.625, 2.439, 6.088], [7.882, 2.381, 12.784], [7.538, 0.834, 10.692], [8.704, 6.464, 12.583], [9.478, 2.647, 10.766], [8.535, 5.248, 10.039], [3.226, 7.617, 11.005], [2.778, 10.134, 8.105], [0.308, 8.438, 10.697], [1.266, 2.675, 7.995], [3.678, 4.028, 8.306], [6.469, 0.862, 6.609], [3.765, 6.166, 11.401], [5.414, 9.534, 11.684], [8.812, 9.828, 14.037], [7.447, 4.266, 7.869], [7.717, 10.283, 6.553], [4.834, 8.659, 7.318], [3.55, 8.438, 5.025], [6.739, 0.12, 9.491], [1.484, 5.181, 6.714], [7.299, 7.582, 7.303], [1.393, 3.004, 11.746], [7.805, 9.492, 9.026], [0.197, 0.944, 12.81], [5.354, 0.035, 5.684], [3.966, 8.707, 11.961], [2.321, 7.546, 5.647], [0.77, 5.865, 18.001], [8.455, 0.45, 20.064], [4.362, 3.992, 23.693], [6.807, 7.487, 23.741], [6.04, 9.422, 18.385], [7.127, 5.735, 21.929], [8.244, 0.487, 22.209], [3.232, 7.453, 20.106], [4.406, 5.732, 21.733], [0.839, 9.012, 17.972], [3.345, 5.822, 17.959], [9.661, 9.234, 21.732], [8.244, 3.986, 22.215], [9.615, 7.487, 23.69], [4.361, 0.488, 23.684], [2.995, 7.484, 22.211], [6.802, 0.482, 23.734], [2.021, 4.191, 18.048], [5.436, 4.473, 12.23], [8.492, 5.841, 18.098], [9.949, 9.238, 19.542], [5.809, 7.438, 19.95], [9.608, 0.489, 23.685], [1.076, 9.293, 14.059], [1.924, 7.433, 18.473], [10.909, 5.734, 23.318], [8.583, 9.173, 18.071], [2.996, 3.986, 22.215], [5.66, 9.232, 23.312], [7.126, 2.237, 21.927], [1.881, 9.235, 21.931], [7.271, 7.489, 18.422], [3.155, 4.102, 20.035], [6.806, 3.982, 23.744], [5.928, 5.946, 18.059], [9.654, 2.24, 21.733], [5.658, 5.733, 23.32], [2.992, 0.487, 22.213], [4.405, 2.243, 21.734], [9.835, 5.686, 19.537], [8.247, 7.484, 22.214], [4.436, 2.395, 19.64], [1.876, 5.734, 21.924], [3.574, 0.429, 19.971], [8.665, 2.111, 17.903], [8.542, 7.493, 20.077], [9.713, 2.187, 19.639], [9.613, 3.992, 23.69], [4.408, 9.232, 21.728], [1.875, 2.235, 21.923], [10.972, 0.624, 19.405], [5.215, 3.939, 16.814], [1.812, 3.636, 16.21], [5.667, 4.031, 19.854], [4.589, 9.044, 19.714], [3.509, 8.896, 18.038], [10.908, 9.234, 23.32], [4.626, 5.717, 19.636], [1.557, 7.482, 23.74], [1.551, 0.487, 23.742], [5.657, 2.235, 23.319], [6.58, 7.633, 16.39], [1.556, 3.983, 23.741], [8.559, 3.977, 20.094], [4.364, 7.486, 23.683], [5.062, 5.966, 16.157], [10.906, 2.235, 23.317], [5.176, 9.21, 16.362], [6.045, 1.696, 18.756], [7.46, 0.452, 18.043], [7.131, 9.233, 21.921], [9.654, 5.737, 21.732], [4.043, 4.805, 14.584], [5.671, 2.826, 14.309], [11.032, 7.457, 19.931], [3.157, 2.373, 18.065], [3.278, 9.847, 13.924], [3.962, 7.598, 15.767], [10.951, 3.721, 19.237], [2.25, 0.272, 17.94], [6.662, 0.37, 16.257], [6.391, 5.565, 14.538], [7.063, 3.885, 18.152], [3.662, 0.242, 15.999], [9.989, 3.398, 14.238], [6.828, 0.817, 13.972], [1.741, 6.227, 13.934], [6.624, 8.571, 12.058], [3.802, 2.652, 15.673], [7.414, 7.766, 13.876]]}, "run_times": ["melt and quench of 2 cells with the learned potential PET-MAD, 64 runs (162 atoms): 2,958 to 5,435 s each on 4 vCPUs (AMD EPYC, Intel Xeon).", "r²SCAN relaxation in VASP, 127 runs (162 atoms): 1,085 to 6,194 s each on 16 vCPUs (AMD EPYC, Intel Xeon).", "HSE06 single point in VASP, 4 runs (162 atoms): 1,265 to 1,934 s each on 16 vCPUs (AMD EPYC, Intel Xeon)."]}